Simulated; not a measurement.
{"formula": "RbOsTeO6", "space_group": "P312", "property": "magnetic ground state among collinear orders", "method": {"name": "r²SCAN", "program": "dft", "known_error": "On insulators without a U in our tests, it told rightly whether a magnet has a net moment or is an antiferromagnet in 124 of 135, missed measured ordered moments by 0.4 μB on average, and gave an order to 9 of 22 that really have none. Its competing phases and elements may have used any of our builds. Put on one zero, their energies agreed within 0.13 meV per atom in nine of ten, but about one magnetic run in fifty ended in another state."}, "notes": ["The moments are spins alone, and a site's is that within a sphere whose radius is about 0.4 of its atom's shortest bond. That holds only a third to three quarters of a 4d or 5d ion's spin.", "The values with spin–orbit coupling rest on a further run, with no atom moved and the spins started along c. All the others leave it out.", "The magnetic orders were compared without spin–orbit coupling, which is strong on Os, and can change which is lowest."], "caution": "Some of these results are doubtful; see the notes after them.", "structure": {"cell": {"a": 5.229, "c": 6.358}, "sites": [["Rb", "1a", 0, 0, 0], ["Os", "1d", "1/3", "2/3", 0.5], ["Te", "1f", "2/3", "1/3", 0.5], ["O", "6l", -0.0014, 0.3774, 0.669]], "relaxed_in": "r²SCAN", "starting_structure": "a calculated one from the Alexandria database"}, "values": {"magnetic_order": "antiferromagnetic", "kind_of_order_is_decided_in_this_method": true, "net_moment_μB_per_formula_unit": 0.0, "site_moments_μB": {"Os": [1.29, -1.29], "O": [0.1, -0.1]}, "with_spin_orbit": {"sizes_of_spin_moments_μB": {"Os": 1.24}}, "without_it_on_the_same_k_points": {"sizes_of_spin_moments_μB": {"Os": 1.29}}, "list_of_orders": [{"order": "spins opposed in 2/3 of the Os–Os pairs at 5.23 Å and half at 6.36 Å", "energy_meV_per_magnetic_atom": -60}, {"order": "the ground state's order (spins opposed in 2/3 of the Os–Os pairs at 5.23 Å and none at 6.36 Å)", "energy_meV_per_magnetic_atom": -60}, {"order": "spins opposed in 2/3 of the Os–Os pairs at 5.23 Å and all at 6.36 Å", "energy_meV_per_magnetic_atom": -60}, {"order": "spins opposed in none of the Os–Os pairs at 5.23 Å and all at 6.36 Å", "energy_meV_per_magnetic_atom": -0.2}, {"order": "parallel spins", "energy_meV_per_magnetic_atom": 0}]}, "ground_state": {"method": "r²SCAN", "program": "dft", "energy_above_hull_meV_per_atom": 16}, "notes_on_the_results": {"notes": ["By their coarse meshes of k-points, the list's energies can be several meV off.", "Spins are opposed in 2/3 of the Os–Os pairs at 5.23 Å and in none at 6.36 Å. The spins form alternating (100) layers, 4.5 Å apart.", "This is the lowest state found from six collinear starts. The list's distances and energies, per Os, are from rougher runs with fewer k-points, on the structure relaxed from parallel spins. With the two compared states relaxed and with the full k-points, this state lies 63 meV per Os below parallel spins. The order that is lowest in the list has no final run to set against this one, so the pattern of the opposed spins is in doubt. The list leaves out the state without moments, which lies at +662.", "By our own fit to the orders' energies, the Os–Os pairs at 5.23 Å favour opposed spins, yet this order has 1/3 of them parallel. So a non-collinear order, which this search leaves out, is likely to be lower.", "Without a U, the gap in r²SCAN of a compound with moments on an open d shell can be several times too narrow."]}}